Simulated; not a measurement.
{"formula": "Mg3InBi", "space_group": "Cmcm", "property": "Bader charges", "method": {"name": "r²SCAN+rVV10, with Bader's analysis of the density", "program": "our DFT code", "known_error": "In our tests on over 100 crystals, our DFT code's and VASP's mean charges of an element differed by 0.01 e in the median, and by about 0.3 e at most, in perchlorates, where our DFT code's match a calculation with all the electrons."}, "notes": ["A Bader charge is not an oxidation state: in a salt it's usually smaller, and in an alloy it also counts how the atoms share the space.", "Our own script averages the atoms' charges, and gives any maximum of the density on a bond between two like atoms of a non-metal or metalloid to those atoms.", "Electrons between the atoms, as in an electride, count as an atom's unless the density has a maximum there.", "The values leave out spin–orbit coupling."], "structure": {"cell": {"a": 4.356, "b": 17.446, "c": 6.325}, "sites": [["Mg", "4c", 0, 0.1948, 0.25], ["Mg", "8f", 0, 0.4067, 0.5012], ["In", "4c", 0, 0.0096, 0.25], ["Bi", "4c", 0, 0.816, 0.25]], "relaxed_in": "r²SCAN+rVV10", "starting_structure": "a calculated one from the Alexandria database"}, "values": {"mean_charges_e": {"Mg": 1.36, "In": -1.99, "Bi": -2.09}, "mean_basin_volumes_Å3": {"Mg": 9.2, "In": 42.8, "Bi": 49.8}}, "ground_state": {"method": "r²SCAN+rVV10", "program": "our DFT code", "energy_above_hull_meV_per_atom": 82, "magnetic_order": "none"}, "run_times": {"this_property": ["Our DFT code, r²SCAN+rVV10 single point with Bader charges (10 atoms, 360 k-points): 13 s on 16 vCPUs (AMD EPYC)."]}}